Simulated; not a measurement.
{"formula": "Ba5(AsO4)2(SO4)S", "space_group": "Pm", "property": "effective masses", "method": {"name": "r²SCAN without spin–orbit coupling or phonons, as the bare bands' conductivity masses, averaged over each edge's carriers at 300 K", "program": "The DFT code and BoltzTraP2 26.3.1", "known_error": "In our tests against HSE06 with spin–orbit coupling, r²SCAN's mean masses were 8% off for the electrons of 12 semiconductors and 13% off for the holes of nine, which were mostly too light."}, "notes": ["A carrier's mass is the harmonic mean over directions.", "The distance to the next band is the least at one k-point, among the states within 0.1 eV of the edge.", "Values are capped at 50 mₑ. A heavier mass is only rough, and the interpolation's noise can make it far too light.", "Coordinates of k are in the reciprocal axes of the conventional cell.", "The remaining notes are on the crystal's structure and ground state.", "The gap in r²SCAN is typically 20 to 30% too narrow, by our tests."], "values": {"electron_mass_mₑ": 0.52, "electron_masses_by_direction_mₑ": {"at 13° from c": 0.5, "at 13° from the normal to the bc plane": 0.51, "along b": 0.56}, "electron_density_of_states_mass_mₑ": 0.51, "effective_density_of_conduction_states_at_300_K_per_cm3": 9.1e+18, "conduction_bottom_at": "Γ", "distance_to_the_next_conduction_band_eV": 0.67, "hole_mass_mₑ": 1.6, "hole_masses_by_direction_mₑ": {"along b": 0.52, "at 2° from [10−1]": "over 50", "at 3° from [101]": "over 50"}, "hole_density_of_states_mass_mₑ": 5.5, "effective_density_of_valence_states_at_300_K_per_cm3": 3.2e+20, "valence_top_at": "zone-boundary point k = (0.5, 0, −0.5)", "distance_to_the_next_valence_band_eV": 0.41}, "structure": {"cell": {"a": 10.541, "b": 7.735, "c": 10.565, "beta": 119.77}, "sites": [["Ba", "1a", 0, 0, 0], ["Ba", "1a", 0.2151, 0, 0.4712], ["Ba", "1a", 0.463, 0, 0.2425], ["Ba", "1b", 0.2358, 0.5, 0.0109], ["Ba", "1b", 0.462, 0.5, 0.4745], ["Ba", "1b", 0.9797, 0.5, 0.2204], ["Ba", "2c", 0.5622, 0.252, 0.9148], ["Ba", "2c", 0.892, 0.2477, 0.5729], ["As", "1a", 0.2636, 0, 0.8573], ["As", "1a", 0.8141, 0, 0.201], ["As", "1b", 0.6473, 0.5, 0.2804], ["As", "1b", 0.8492, 0.5, 0.8233], ["S", "1a", 0.6066, 0, 0.6574], ["S", "1b", 0.1924, 0.5, 0.6194], ["S", "2c", 0.2289, 0.25, 0.2476], ["O", "1a", 0.0802, 0, 0.7445], ["O", "1a", 0.3555, 0, 0.7626], ["O", "1a", 0.6288, 0, 0.1183], ["O", "1a", 0.6953, 0, 0.8196], ["O", "1a", 0.7046, 0, 0.5936], ["O", "1a", 0.8978, 0, 0.386], ["O", "1b", 0.118, 0.5, 0.7082], ["O", "1b", 0.3539, 0.5, 0.7161], ["O", "1b", 0.5705, 0.5, 0.0964], ["O", "1b", 0.7383, 0.5, 0.8968], ["O", "1b", 0.7522, 0.5, 0.6382], ["O", "1b", 0.8333, 0.5, 0.3671], ["O", "2c", 0.1464, 0.3433, 0.5269], ["O", "2c", 0.3193, 0.1779, 0.9646], ["O", "2c", 0.5135, 0.1567, 0.6105], ["O", "2c", 0.5981, 0.3218, 0.3386], ["O", "2c", 0.8579, 0.1772, 0.137], ["O", "2c", 0.9577, 0.3229, 0.8715]], "relaxed_in": "r²SCAN", "starting_structure": "a calculated one from the Materials Project"}, "ground_state": {"method": "r²SCAN", "program": "dft", "energy_above_hull_meV_per_atom": 16, "magnetic_order": "none"}, "notes_on_the_results": {"notes": ["The valence band comes within 0.02 eV of its top at Γ too.", "Holes, whose edge lies at the zone-boundary point k = (0.5, 0, −0.5): 0.52 mₑ along b, 1300 at 2° from [10−1] and 1600 at 3° from [101], with a harmonic mean of 1.56. Their band comes within 0.02 eV of that edge at Γ, where the gap counts as direct. Their density-of-states mass, with all bands and valleys, is 5.48 mₑ. At the edge's own wavevector, the next band lies 0.58 eV lower. Among the states within 0.1 eV of the edge, that vertical distance falls to about 0.41 eV."]}, "run_times": {"this_property": ["r²SCAN single point with band energies, 6 runs (42 atoms, 16 k-points): from 10 s (bands at 1 k-point) to 5.2 min (bands at 320 k-points) on 16 vCPUs (AMD EPYC), summing to 15 min.", "BoltzTraP2, band interpolation and Boltzmann transport (42 atoms, 2 bands, 436 irreducible k-points): 3 s on 4 vCPUs (AMD EPYC).", "Together these used 4.0 vCPU-hours."]}}